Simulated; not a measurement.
{"material": "amorphous Ge₃₁Sb₁₆Se₅₃", "nominal_atomic_percent": {"Ge": 31.0, "Sb": 16.0, "Se": 53.0}, "how_its_cells_were_made": "A learned potential (a NEP) cooled 6 melts of about 100 atoms (starting temperature 1200 K) at 0.7 K/ps, under 0.3 GPa, and another, PET-MAD, annealed them. VASP, in r²SCAN+rVV10 without spin, then relaxed each glass's atoms and volume at 0 K. The melts were cooled under a load, which was chosen to bring six trial glasses near their measured densities. So fast a quench leaves more disorder than a real glass has, and the composition may really crystallise or unmix.", "cell": "Number 1 of 6. One cell's values scatter about the glass's.", "atoms_in_the_cell": {"Ge": 31, "Sb": 16, "Se": 53}, "structure": {"method": "A learned potential's quench, last relaxed in r²SCAN+rVV10 by our DFT code.", "cubic_cell_side_angstrom": 14.104, "positions_angstrom": {"Ge": [[6.87, 9.82, 6.02], [9.18, 0.09, 8.78], [9.9, 8.1, 3.81], [5.45, 9.78, 3.91], [10.84, 7.63, 10.58], [2.77, 6.28, 7.28], [13.83, 3.72, 1.19], [4.97, 2.77, 6.28], [7.58, 8.09, 13.58], [13.16, 11.27, 9.94], [12.22, 0.09, 1.13], [3.98, 5.79, 11.2], [9.95, 11.06, 1.9], [8.35, 3.38, 9.15], [3.45, 8.39, 1.37], [4.1, 4.81, 8.9], [1.22, 1.29, 4.22], [6.66, 12.81, 1.32], [10.46, 9.65, 12.02], [12.56, 12.65, 4.45], [10.04, 0.64, 2.21], [5.05, 8.49, 13.54], [8.32, 7.81, 1.82], [12.32, 2.85, 9.09], [11.23, 3.25, 5.73], [4.14, 3.4, 2.64], [2.52, 5.22, 13.83], [9.57, 9.99, 5.68], [5.96, 2.01, 1.35], [5.4, 1.04, 9.08], [2.47, 13.11, 9.19]], "Sb": [[10.85, 3.98, 12.74], [7.82, 0.88, 12.19], [3.68, 11.31, 6.63], [2.86, 11.03, 1.12], [10.33, 14.01, 5.09], [6.73, 5.95, 4.67], [13.95, 8.64, 12.38], [7.15, 6.77, 9.93], [13.19, 6.55, 6.53], [6.53, 9.58, 9.74], [13.31, 13.69, 12.8], [0.95, 2.98, 6.42], [2.29, 1.42, 11.7], [9.25, 3.28, 2.16], [13.86, 9.22, 3.78], [9.48, 7.44, 8.3]], "Se": [[8.18, 1.67, 7.33], [13.03, 8.64, 9.85], [7.5, 13.16, 10.15], [6.45, 2.63, 10.86], [0.76, 13.09, 4.79], [6.52, 3.39, 4.41], [12.58, 1.49, 6.96], [9.35, 6.01, 4.92], [12.14, 7.38, 3.18], [11.06, 11.75, 11.17], [12.19, 5.79, 11.4], [3.21, 2.63, 9.03], [7.69, 3.2, 0.09], [13.12, 2.65, 13.08], [1.65, 5.23, 11.63], [4.18, 11.75, 3.25], [8.92, 9.96, 8.71], [4.0, 7.91, 3.61], [6.17, 11.97, 6.87], [8.24, 10.21, 12.68], [10.86, 5.01, 1.01], [0.5, 11.18, 12.13], [10.96, 4.54, 7.85], [3.44, 1.1, 3.39], [8.46, 6.38, 12.19], [12.45, 10.51, 5.56], [10.5, 12.69, 7.57], [3.2, 13.88, 7.09], [4.65, 10.91, 13.35], [11.82, 8.96, 13.87], [3.12, 4.47, 5.5], [5.53, 0.35, 13.67], [8.99, 11.93, 4.12], [12.43, 11.92, 2.14], [0.6, 0.26, 9.96], [0.62, 5.43, 8.31], [7.05, 0.56, 2.96], [5.52, 8.44, 7.53], [4.86, 5.27, 13.42], [13.5, 4.49, 4.87], [1.09, 7.95, 5.59], [4.07, 13.7, 10.88], [6.18, 4.49, 7.73], [2.58, 10.78, 8.99], [1.54, 14.07, 13.8], [6.86, 5.97, 2.08], [2.18, 3.11, 0.68], [3.97, 8.2, 11.37], [9.23, 13.06, 0.54], [10.37, 1.49, 10.33], [1.53, 6.98, 1.04], [13.39, 1.68, 2.69], [6.99, 9.84, 2.08]]}}, "density": {"method": "The volume that VASP's r²SCAN+rVV10 gave after the learned potential's quench.", "known_error": "It was about 4% under the measured density in 32 chalcogenide glasses and films.", "g_per_cm3": 4.96}, "thermal_conductivity": {"method": "Calculated by the harmonic theory of Allen and Feldman, in r²SCAN+rVV10 without spin, by our plane-wave PAW DFT code. That relaxed the cell's atoms again at its volume, to 0.003 eV/Å, and found its force constants by perturbation theory, at 300 eV and Γ. They were interpolated to 4×4×4 wavevectors, with the long-ranged forces of the Born charges. A mode's diffusivity sums its couplings to the others by the heat flux, and we gave that sum's delta function a Gaussian's standard deviation of 0.38 meV, which is four spacings of the lower half of the modes. The modes have Bose–Einstein statistics, and the structure is frozen at every temperature. Anharmonicity, the long free paths of sound waves, any electrons' heat and a film's interfaces are left out.", "known_error": "It usually reads low, and it failed its check on changes. For about 35 chalcogenide glasses and films at room temperature, it gave a median of about 0.75 of the measured value, and 0.6 to 1.15 for eight in ten. Most bulk selenides read about 0.7, as did Ge₂Sb₂Te₅, the best-measured film, while one laboratory's films and two Te-rich glasses mostly read high. It followed the changes among bulk Ge–Ga–Se glasses, but among like tellurides it did worse than assuming none. Other temperatures are unchecked, and many such glasses soften or crystallise below 600 K.", "at_300_k_w_per_m_k": 0.169, "along_x_y_and_z_at_300_k_w_per_m_k": [0.178, 0.153, 0.177], "by_temperature_w_per_m_k": {"100 K": 0.151, "150 K": 0.161, "200 K": 0.166, "250 K": 0.168, "300 K": 0.169, "400 K": 0.17, "500 K": 0.171, "600 K": 0.171}}, "dielectric_response": {"method": "Perturbation theory in r²SCAN+rVV10 by our DFT code, on one shifted k-point, with the ions' part from the harmonic modes at Γ. One soft mode can dominate that part in a cell.", "known_error": "These weren't checked against measurements, and defect levels in a quenched cell's gap can inflate them. In 99 chalcogenide cells the electronic constant was a median 6% above that of a method in VASP, and the static one 9%.", "electronic_dielectric_constant": 10.9, "static_dielectric_constant": 27.3, "mean_born_charges_e": {"Ge": 2.12, "Sb": 2.65, "Se": -2.04}}, "run_times": ["r²SCAN+rVV10 relaxation, perturbation theory with a field and Allen–Feldman sums in our DFT code (100 atoms): 913 s on 16 vCPUs (AMD EPYC)."]}